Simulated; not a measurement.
{"formula": "CaPd2As2", "space_group": "I4/mmm", "property": "band gap", "method": {"name": "HSE06, without phonons or spin–orbit coupling", "program": "dft", "known_error": "In our tests HSE06 closed several narrow gaps, of up to 0.3 eV, and an optical one of 0.75 eV. A zero can also be false where the real crystal has a lower symmetry."}, "values": {"band_gap_eV": 0.0}, "measured": ["Measured: band gap 0 eV (ThCr2Si2 type, collapsed tetragonal, a metal, no gap).", "Measured: band gap 0 eV (a metal, no gap)."], "structure": {"cell": {"a": 4.305, "c": 10.213}, "sites": [["Ca", "2a", 0, 0, 0], ["Pd", "4d", 0, 0.5, 0.25], ["As", "4e", 0, 0, 0.38]], "relaxed_in": "r²SCAN", "starting_structure": "a calculated one from the Materials Project"}, "ground_state": {"method": "r²SCAN", "program": "dft", "energy_above_hull_meV_per_atom": 15, "band_gap_eV": 0.0, "magnetic_order": "none"}, "run_times": {"this_property": ["HSE06 single point with band energies (5 atoms, 147 k-points, bands at 4 k-points): 8.8 min on 16 vCPUs (AMD EPYC)."]}}